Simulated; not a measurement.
{"formula": "ZnF2", "space_group": "P4_2/mnm", "property": "point defect", "of": {"defect": "interstitial Li"}, "method": {"name": "DD-RSH-CAM supercell at one k-point, with the atoms held where r²SCAN left them after a search in PBEsol, and corrected for its size", "program": "VASP 6.6.1, with our DFT code for the band gap and the permittivities, and pydefect 0.10.1 for the correction", "known_error": "This sort of defect wasn't checked systematically, but donors' levels deeper than 0.1 eV were 0.4 eV from measured ones on average, and anion vacancies' 0.2 eV."}, "notes": ["Charges from +1 to −1 were calculated, in a supercell of 78 atoms whose images lie 9.9 Å apart. There, at one mean-value k-point, away from Γ, VASP relaxed eight defect structures with PBEsol, and then, with r²SCAN, the best at each charge that the defect held. A relaxation stops, often at its first step in the second functional, once it is predicted to gain under 4 meV more in the first or 8 meV in the second, and that gain is counted. One that runs out of steps may have up to 50 meV left. The size correction (after Kumagai and Oba) uses a static permittivity of 6.4 to 8.1 by axis.", "Only its likeliest places were calculated, so a lower one may have been missed. Only the nearest neighbours are listed, so longer bonds may be left out.", "A shallow level's depth isn't the hybrid's own, since the model takes its mass and permittivity from the study in r²SCAN. In our tests on seven alkali halides, DD-RSH-CAM's gap was within 0.45 eV of the measured one in five, and 0.8 and 1.3 eV too wide in the two fluorides. So this gap may be too wide, and levels may lie nearer one edge or both than is given.", "The remaining notes are on the crystal's structure and ground state.", "The gap of a halide in r²SCAN is typically 25 to 35% too narrow, by our tests."], "caution": "Some of these results are doubtful; see the notes after them.", "values": {"host_band_gap_eV": 10.28, "stable_charges": [1, 0], "transition_levels": [{"charges": "+1/0", "above_valence_band_eV": 10.17, "below_conduction_band_eV": 0.11, "kind": "shallow donor"}]}, "structure": {"cell": {"a": 4.703, "c": 3.127}, "sites": [["Zn", "2a", 0, 0, 0], ["F", "4f", 0.3032, 0.3032, 0]], "relaxed_in": "r²SCAN", "starting_structure": "a measured one from the Crystallography Open Database"}, "ground_state": {"method": "r²SCAN", "program": "our DFT code", "energy_above_hull_meV_per_atom": 0, "magnetic_order": "none"}, "notes_on_the_results": {"notes": ["VASP then ran DD-RSH-CAM on two of the defect's structures and on the perfect cell, with the atoms held. Those are the states that were stable in r²SCAN or might become so, and the hybrid hasn't tested any other charge. The valence-band top is the perfect cell's highest level, moved by r²SCAN's step from its k-point to the true top, and the gap of 10.3 eV is DD-RSH-CAM's by our DFT code. DD-RSH-CAM's share of exact exchange falls from 100% at short range to 41% at long range, which is the inverse of the crystal's electronic permittivity, and is half way between at 0.3 Å.", "As the Fermi level rises through the gap, the defect's charge goes from +1 to 0. (+1/0) is shallow: no deeper state of its electron was found, and a hydrogen-like model with a calculated band mass of 0.45 free-electron masses binds it by roughly 0.11 eV. No negative state was found to be stable in the gap.", "Counting from the valence-band top, the study from r²SCAN's energies, in HSE06's gap of 6.2 eV, has (+1/0) shallow, about 0.11 eV from the conduction-band bottom by a hydrogen-like model.", "At a charge of +1, it has 6 F at 1.83 to 2.10 Å.", "In DD-RSH-CAM some of the charge is in a band at a charge of 0, so that state is left out.", "These further numbers aren't settled. A state at a charge of 0 isn't counted, since some of the charge is in a band. If it is counted, then by DD-RSH-CAM's own states, at +1 and 0, (+1/0) lies 0.56 eV below the conduction-band bottom. The energy of so spread an electron depends on the cell. At its one k-point, the perfect crystal's lowest empty level lies 0.50 eV above the conduction-band bottom, and the electron gains up to 0.75 eV by exchange with itself."]}, "run_times": {"this_property": ["Our DFT code, r²SCAN DFPT permittivity and Born charges with their ground state (6 atoms, 128 k-points, further k-points of its own for the field's response): 12 s on 4 vCPUs (AMD EPYC).", "Our DFT code, RPA@r²SCAN dielectric matrix at one q-point with its ground state (6 atoms, 8 k-points, 621 empty bands, 150 eV screening cutoff): 7 s on 4 vCPUs (AMD EPYC).", "Our DFT code, DD-RSH-CAM single point (6 atoms, 64 k-points): 8 s on 16 vCPUs (AMD EPYC).", "Our DFT code, DD-RSH-CAM's screened stand-in single point with band energies (6 atoms, 64 k-points, bands at 2 k-points): 14 s on 16 vCPUs (AMD EPYC).", "Our DFT code, r²SCAN single point (6 atoms, 128 k-points): 5 s on 4 vCPUs (AMD EPYC).", "Our DFT code, HSE06 single point with band energies (6 atoms, 64 k-points, bands at 2 k-points): 11 s on 16 vCPUs (AMD EPYC).", "Our DFT code, r²SCAN single point with band energies (6 atoms, 250 k-points, bands at 4 k-points): 6 s on 4 vCPUs (AMD EPYC).", "Our DFT code, r²SCAN DFPT Γ-point phonons, permittivity and Born charges with their ground state (6 atoms, 128 k-points, further k-points of its own for the field's response): 23 s on 4 vCPUs (AMD EPYC).", "pydefect, finite-size charge corrections, 9 runs: 2 s each on 4 vCPUs (AMD EPYC), summing to 18 s.", "Its runs, timed or not, include those on the perfect crystal, and the semilocal search for the defect's structures."]}}